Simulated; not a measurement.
{"series": "Al(CH3CH(CH2)CH3)(CH3CH(CH3)O)* → Al(CH3CH(CH3)O)* + CH3CH(CH2)CH3* (CH3CH(CH2)CH3 is isobutyl, C4H9), on the clean faces of conductors", "what_changes": "the face", "about": "These values are gathered from the members' own records, and the series may have further members that aren't given here. A pair of members is compared in the methods that have both. The methods disagree on it if two put it in opposite orders, each by more than any stated margin, and it's otherwise too close to tell if one is within that margin. Signs are counted likewise. A percentage is null where the mean size is within the margin. Agreement between methods doesn't show that they're right.", "quantities": [{"quantity": "the reaction's energy, in eV", "methods_and_checks": ["Plane-wave PAW DFT. rev-vdW-DF2 made the structures and vibrations, from starts that learned potentials proposed, and r²SCAN+rVV10, optB88-vdW and RPBE are single points on those structures. optB88-vdW is close kin to rev-vdW-DF2, so their agreement shows little, and RPBE has no dispersion, so it binds large fragments too weakly. A star marks what is adsorbed. Each fragment is alone in its cell on a clean face, where a film that grows is crowded and rough. Energies are electronic, with no zero-point energy unless they say so. Against 9 binding energies of H, O and small molecules on Ru, Rh and Ir, derived from measurements, the mean absolute error was 0.33 eV (29% of the mean size) in rev-vdW-DF2, 0.49 (43%) in r²SCAN+rVV10, 0.33 (29%) in optB88-vdW and 0.29 (25%) in RPBE. In rev-vdW-DF2, all of them were too strong. RPBE's error is mostly that of NH₃ and two alkanes, which it binds too weakly or not at all. In rev-vdW-DF2, 7 differences between them of over 0.2 eV (0.61 on average) were 25% off, and 100% had the right sign. So rev-vdW-DF2 missed our pass mark (0.2 eV and 25%, with differences under 50% off and 85% right in sign). Trends between faces are barely tested. No measured case had a halogen, a precursor or a large ligand, or was on Mo or a compound. In all 26 whole reactions that were checked against tabulated enthalpies (of metal halides, carbonyls and RuO₄), all four methods put the way from the gaseous precursor to the film too far uphill, by a mean 1.6 to 1.9 eV a molecule (47% to 57% of the mean size). Their spread doesn't show this error, and how it's shared among the steps is unknown."], "members": [{"member": "Al₃Ti(110)", "rev-vdW-DF2": 0.99, "r²SCAN+rVV10": 1.07, "optB88-vdW": 1.03, "RPBE": 0.68}, {"member": "γ-TiAl(110)", "rev-vdW-DF2": 0.91, "r²SCAN+rVV10": 0.99, "optB88-vdW": 0.94, "RPBE": 0.59}], "agreement": {"margin": 0.05, "all methods but RPBE": {"on_each_member's_sign": {"agree": 2, "disagree": 0}, "on_each_pair's_order": {"agree": 1, "disagree": 0}}, "all methods": {"on_each_member's_sign": {"agree": 2, "disagree": 0}, "on_each_pair's_order": {"agree": 1, "disagree": 0}}, "r²SCAN+rVV10 against rev-vdW-DF2": {"on_each_member's_sign": {"agree": 2, "disagree": 0}, "on_each_pair's_order": {"agree": 1, "disagree": 0}, "mean_difference": 0.08, "mean_absolute_difference_as_percent_of_the_mean_size": 8.4, "mean_absolute_difference_in_changes_between_members_as_percent_of_their_mean_size": 0.0}, "optB88-vdW against rev-vdW-DF2": {"on_each_member's_sign": {"agree": 2, "disagree": 0}, "on_each_pair's_order": {"agree": 1, "disagree": 0}, "mean_difference": 0.035, "mean_absolute_difference_as_percent_of_the_mean_size": 3.7, "mean_absolute_difference_in_changes_between_members_as_percent_of_their_mean_size": 12.5}, "RPBE against rev-vdW-DF2": {"on_each_member's_sign": {"agree": 2, "disagree": 0}, "on_each_pair's_order": {"agree": 1, "disagree": 0}, "mean_difference": -0.315, "mean_absolute_difference_as_percent_of_the_mean_size": 33.2, "mean_absolute_difference_in_changes_between_members_as_percent_of_their_mean_size": 12.5}}}, {"quantity": "the barrier, as the rise from the reactants to the highest of them, the top and the products, in eV", "methods_and_checks": ["Plane-wave PAW DFT. rev-vdW-DF2 made the structures and vibrations, from starts that learned potentials proposed, and r²SCAN+rVV10, optB88-vdW and RPBE are single points on those structures. optB88-vdW is close kin to rev-vdW-DF2, so their agreement shows little, and RPBE has no dispersion, so it binds large fragments too weakly. A star marks what is adsorbed. Each fragment is alone in its cell on a clean face, where a film that grows is crowded and rough. Energies are electronic, with no zero-point energy unless they say so. Against 15 barriers of small molecules on Ru, Rh, Ir and NiAl, derived from measurements (three are those of functionals that match molecular beams, one of them RPBE), the mean absolute error was 0.41 eV (46% of the mean size) in rev-vdW-DF2, 0.50 (55%) in r²SCAN+rVV10, 0.35 (39%) in optB88-vdW and 0.16 (18%) in RPBE. On average rev-vdW-DF2 put the 7 from the gas 0.56 eV (77%) too low, the 5 splittings on the surface 0.29 eV (31%) too low and the 3 recombinations 0.28 eV (22%) too high. In rev-vdW-DF2, 29 differences between them of over 0.2 eV (0.87 on average) were 58% off, and 86% had the right sign. So rev-vdW-DF2 missed our pass mark (0.2 eV and 25%, with differences under 50% off and 85% right in sign). RPBE met it. Trends between faces are barely tested. No measured case had a halogen, a precursor or a large ligand, or was on Mo or a silicide. In all 26 whole reactions that were checked against tabulated enthalpies (of metal halides, carbonyls and RuO₄), all four methods put the way from the gaseous precursor to the film too far uphill, by a mean 1.6 to 1.9 eV a molecule (47% to 57% of the mean size). Their spread doesn't show this error, and how it's shared among the steps is unknown."], "members": [{"member": "Al₃Ti(110)", "rev-vdW-DF2": 1.0, "r²SCAN+rVV10": 1.11, "optB88-vdW": 1.03, "RPBE": 0.98}, {"member": "γ-TiAl(110)", "rev-vdW-DF2": 0.98, "r²SCAN+rVV10": 1.01, "optB88-vdW": 1.01, "RPBE": 0.89}], "agreement": {"margin": 0.05, "all methods but RPBE": {"on_each_member's_sign": {"agree": 2, "disagree": 0}, "on_each_pair's_order": {"agree": 0, "disagree": 0, "too_close_to_tell": 1}}, "all methods": {"on_each_member's_sign": {"agree": 2, "disagree": 0}, "on_each_pair's_order": {"agree": 0, "disagree": 0, "too_close_to_tell": 1}}, "r²SCAN+rVV10 against rev-vdW-DF2": {"on_each_member's_sign": {"agree": 2, "disagree": 0}, "on_each_pair's_order": {"agree": 0, "disagree": 0, "too_close_to_tell": 1}, "mean_difference": 0.07, "mean_absolute_difference_as_percent_of_the_mean_size": 7.1, "mean_absolute_difference_in_changes_between_members_as_percent_of_their_mean_size": null}, "optB88-vdW against rev-vdW-DF2": {"on_each_member's_sign": {"agree": 2, "disagree": 0}, "on_each_pair's_order": {"agree": 0, "disagree": 0, "too_close_to_tell": 1}, "mean_difference": 0.03, "mean_absolute_difference_as_percent_of_the_mean_size": 3.0, "mean_absolute_difference_in_changes_between_members_as_percent_of_their_mean_size": null}, "RPBE against rev-vdW-DF2": {"on_each_member's_sign": {"agree": 2, "disagree": 0}, "on_each_pair's_order": {"agree": 0, "disagree": 0, "too_close_to_tell": 1}, "mean_difference": -0.055, "mean_absolute_difference_as_percent_of_the_mean_size": 5.6, "mean_absolute_difference_in_changes_between_members_as_percent_of_their_mean_size": null}}}]}